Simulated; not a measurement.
{"formula": "C9H8N2O7S", "space_group": "P-1", "property": "effective masses", "method": {"name": "r²SCAN+rVV10 without spin–orbit coupling or phonons, as the bare bands' conductivity masses, averaged over each edge's carriers at 300 K", "program": "The DFT code and BoltzTraP2 26.3.1"}, "notes": ["A carrier's mass is the harmonic mean over directions.", "The distance to the next band is the least at one k-point, among the states within 0.1 eV of the edge.", "Values are capped at 50 mₑ. A heavier mass is only rough, and the interpolation's noise can make it far too light.", "Coordinates of k are in the reciprocal axes of the conventional cell.", "The remaining notes are on the crystal's structure and ground state.", "In a crystal of molecules, the gap in r²SCAN+rVV10 was typically 35 to 45% narrower than by G₀W₀ in our tests."], "caution": "Some of these results are doubtful; see the notes after them.", "structure": {"cell": {"a": 7.706, "b": 7.941, "c": 9.73, "alpha": 87.46, "beta": 66.95, "gamma": 68.14}, "sites": [["C", "2i", 0.0209, 0.2518, 0.3795], ["C", "2i", 0.0429, 0.7719, 0.09], ["C", "2i", 0.0692, 0.1715, 0.6043], ["C", "2i", 0.1135, 0.6807, 0.3094], ["C", "2i", 0.1386, 0.1281, 0.4458], ["C", "2i", 0.1395, 0.0895, 0.8188], ["C", "2i", 0.1687, 0.6595, 0.1528], ["C", "2i", 0.1573, 0.5963, 0.5383], ["C", "2i", 0.2272, 0.5634, 0.3856], ["H", "2i", 0.0834, 0.7502, -0.0288], ["H", "2i", 0.2408, 0.5088, 0.5988], ["H", "2i", 0.2483, -0.0015, 0.86], ["H", "2i", 0.3094, 0.5506, 0.0819], ["H", "2i", 0.3174, 0.9509, 0.611], ["H", "2i", 0.366, 0.9396, 0.272], ["H", "2i", 0.4257, 0.3202, 0.8482], ["H", "2i", 0.4766, 0.1943, 0.9663], ["O", "2i", 0.0387, 0.3698, 0.1583], ["O", "2i", 0.1712, 0.075, 0.1527], ["O", "2i", 0.3064, 0.9824, 0.3844], ["O", "2i", 0.3876, 0.5382, 0.7868], ["O", "2i", 0.4387, 0.2758, 0.1816], ["O", "2i", 0.4647, 0.1936, 0.8709], ["O", "2i", 0.4949, 0.7269, 0.5927], ["N", "2i", 0.0817, 0.2315, 0.219], ["N", "2i", 0.1873, 0.0635, 0.6727], ["S", "2i", 0.4646, 0.378, 0.2884]], "relaxed_in": "r²SCAN+rVV10", "starting_structure": "a measured one from the Crystallography Open Database"}, "values": {"electron_mass_mₑ": 3.0, "electron_masses_by_direction_mₑ": {"at 20° from b": 1.7, "at 17° from c": 3.7, "at 4° from the normal to the bc plane": 7.3}, "electron_density_of_states_mass_mₑ": 3.0, "effective_density_of_conduction_states_at_300_K_per_cm3": 1.3e+20, "conduction_bottom_at": "zone-boundary point k = (0, 0.5, 0)", "distance_to_the_next_conduction_band_eV": 0.4, "hole_mass_mₑ": 9.8, "hole_masses_by_direction_mₑ": {"along b": 4.0, "at 9° from c": 24, "at 9° from the normal to the bc plane": "over 50"}, "hole_density_of_states_mass_mₑ": 9.3, "effective_density_of_valence_states_at_300_K_per_cm3": 7.1e+20, "valence_top_at": "zone-boundary point k = (0, 0.5, −0.5)", "distance_to_the_next_valence_band_eV": 0.1}, "ground_state": {"method": "r²SCAN+rVV10", "program": "dft", "energy_above_hull_meV_per_atom": 309, "magnetic_order": "none"}, "notes_on_the_results": {"notes": ["Holes, whose edge lies at the zone-boundary point k = (0, 0.5, −0.5): 4.00 mₑ along b, 24.0 at 9° from c and 77 at 9° from the normal to the bc plane, with a harmonic mean of 9.84. Their density-of-states mass, with all bands and valleys, is 9.28 mₑ. At the edge's own wavevector, the next band lies 0.37 eV lower. Among the states within 0.1 eV of the edge, that vertical distance falls to about 0.10 eV.", "The remaining notes are on the crystal's structure and ground state.", "Its volume ends 7% smaller than in the measured structure from which it began. The calculation leaves out thermal and zero-point expansion."], "on_the_method": {"known_error": "We have no test on crystals of molecules or on bands as narrow as its holes', whose masses depend strongly on the functional, and whose real carriers often hop as small polarons."}}, "run_times": {"this_property": ["r²SCAN+rVV10 single point with band energies, 5 runs (54 atoms, 3×3×3 k-mesh): from 18 s (bands at 47 k-points) to 73 s (bands at 320 k-points) on 16 vCPUs (Intel Xeon), summing to 4.0 min.", "BoltzTraP2, band interpolation and Boltzmann transport (54 atoms, 4 bands, 364 irreducible k-points): 5 s on 4 vCPUs (AMD EPYC).", "Together these used 64 vCPU-minutes."]}}